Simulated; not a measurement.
{"formula": "KInTe2", "space_group": "I4/mcm", "property": "surface energy and band edges", "of": {"face": "(1 1 0)", "termination": "half a plane of K, with Te at 0.89 Å beneath it as cut"}, "method": {"name": "r²SCAN+rVV10 on a slab, with HSE06 for the band edges that are marked so", "program": "dft", "known_error": "In our tests on ten faces, ionisation energies were on average 0.4 eV off in HSE06 and 0.8 in r²SCAN, and up to 1.1 and 1.7 too low (MgO), and seven faces' affinities 0.3 and 0.4 eV off on average, and up to 0.9 and 1.2; the surface energy is untested."}, "notes": ["The cut leaves half of one plane on each side, and a face that ends in a whole plane can have very different values.", "The cut breaks 17.9 K–Te (3.66 Å) bonds per nm², for the two new faces together.", "The slab is bare and stoichiometric. A learned potential (PET-OMat) chose its cut and starting positions, from which r²SCAN+rVV10 relaxed it, with its middle held. A reconstruction may have been missed.", "The remaining notes are on the crystal's structure and ground state.", "The gap in r²SCAN+rVV10 is typically 20 to 30% too narrow, by our tests.", "With spin–orbit coupling a gap in r²SCAN+rVV10 is usually too narrow, so it needn't be nearer the real one than the gap without."], "structure": {"cell": {"a": 8.603, "c": 7.329}, "sites": [["K", "4a", 0, 0, 0.25], ["In", "4b", 0, 0.5, 0.25], ["Te", "8h", 0.1769, 0.6769, 0]], "relaxed_in": "r²SCAN+rVV10", "starting_structure": "a measured one from the Crystallography Open Database", "slab": {"atoms": 32, "thickness_A": 24.3, "surface_cell": {"a": 7.1, "b": 7.1, "gamma": 117.9}}}, "values": {"surface_energy_J_per_m2": 0.31, "ionisation_energy_eV": 3.57, "electron_affinity_eV": 2.27, "ionisation_energy_hse06_eV": 3.8, "electron_affinity_hse06_eV": 2.08, "gap_at_face_eV": 1.31, "tensile_surface_stress_averaged_over_directions_N_per_m": 0.1, "outer_atoms_move_out_from_slab_middle_A": {"K": -0.32}}, "ground_state": {"method": "r²SCAN+rVV10", "program": "dft", "energy_above_hull_meV_per_atom": 0, "magnetic_order": "none"}, "notes_on_the_results": {"notes": ["The values leave out spin–orbit coupling, which takes the crystal's gap from 1.31 to 1.19 eV, and can move both band edges."]}, "run_times": {"this_property": ["The learned potential PET-OMat, first guess at the structure, which DFT may not use (8 atoms): 8 s on 4 vCPUs (Intel Xeon).", "The learned potential PET-OMat, screening and relaxations of candidate slabs, 3 runs (at most 128 atoms): from 27 s (1 face) to 5.9 min (12 faces) on 16 vCPUs, summing to 7.8 min.", "r²SCAN+rVV10 relaxation in a fixed cell, 2 runs (24 atoms, cell with vacuum): 42 s (6 k-points, 4 steps) and 59 s (9 k-points, 5 steps) on 4 vCPUs (Intel Xeon 6975P-C).", "r²SCAN+rVV10 single point, 5 runs: from 7 s (8 atoms, 54 k-points) to 38 s (24 atoms, 9 k-points, cell with vacuum) on 4 vCPUs (Intel Xeon), summing to 1.8 min.", "r²SCAN+rVV10 relaxation in a fixed cell, 4 runs (cell with vacuum): from 21 s (32 atoms, 9 k-points, 2 steps) to 59 s (48 atoms, 6 k-points, 5 steps) on 16 vCPUs (Intel Xeon), summing to 2.6 min.", "r²SCAN+rVV10 single point, 5 runs (cell with vacuum): from 9 s (32 atoms, 9 k-points) to 30 s (48 atoms, 6 k-points) on 16 vCPUs, summing to 94 s.", "r²SCAN+rVV10 single point, 2 runs (24 atoms, 4 k-points, cell with vacuum): 30 to 33 s each on 4 vCPUs (Intel Xeon).", "r²SCAN+rVV10 single point with band energies, 3 runs (cell with vacuum): from 30 s (32 atoms, 9 k-points, bands at 20 k-points) to 1.7 min (48 atoms, 6 k-points, bands at 17 k-points) on 16 vCPUs (Intel Xeon), summing to 3.2 min.", "r²SCAN+rVV10 single point with band energies, 2 runs (8 atoms, bands at 1 k-point): 4 s (3×3×3 k-mesh) and 5 s (4×4×4 k-mesh) on 4 vCPUs (Intel Xeon).", "HSE06 single point with band energies (8 atoms, 4×4×4 k-mesh, bands at 5 k-points): 29 s on 16 vCPUs (Intel Xeon).", "HSE06 single point, 3 runs (4 k-points, cell with vacuum): from 39 s (24 atoms) to 93 s (32 atoms) on 16 vCPUs (Intel Xeon), summing to 3.5 min.", "Together these used 5.4 vCPU-hours.", "These runs were for 3 cuts of its faces together."]}}